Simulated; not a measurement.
{"formula": "NiCuZn5", "space_group": "P4/mmm", "property": "relaxed structure and formation energy", "method": {"name": "r²SCAN", "program": "dft", "known_error": "On alloys and other crystals with few anions or none in our tests, it missed measured formation enthalpies by 0.05 eV per atom and volumes by 1.5% on average. Its competing phases and elements may have used any of our builds. Put on one zero, their energies agreed within 0.13 meV per atom in nine of ten, but about one magnetic run in fifty ended in another state."}, "notes": ["A learned potential took the relaxation's first steps, and DFT finished it. No distortion of lower symmetry was looked for, except any that an order of spins or orbitals brings, so the crystal may be unstable against one.", "The hull is built from a list of measured and predicted phases of these elements, in the same method. Most of those were relaxed by a learned potential and then loosely by DFT, which in a few left the potential's cell as it was.", "In our tests the cohesive energies of 22 transition metals missed by 0.4 eV per atom on average, and a compound carries its elements' errors in proportion.", "The states at the Fermi level are averaged over about 0.1 eV.", "A label such as Zn1 counts that element's sites, in the structure's order.", "The formation energy is relative to ferromagnetic fcc Ni, fcc Cu and hcp Zn.", "Our list of phases has no other structure of this formula, so none was compared."], "values": {"formation_energy_eV_per_atom": -0.061, "energy_above_hull_meV_per_atom": 111, "cohesive_energy_eV_per_atom": 2.33, "band_gap_eV": 0.0, "states_at_fermi_level_per_eV_per_atom": 0.34, "unenhanced_sommerfeld_coefficient_mJ_per_K2_per_mol_of_atoms": 0.81, "density_g_per_cm3": 7.73, "volume_Å3_per_atom": 13.78, "magnetic_order": "none", "dimensions_of_bonding": 3, "is_polar": false, "nearest_neighbours_Å": {"Ni–Zn": 2.43, "Zn–Zn": 2.56, "Cu–Zn": 2.58}, "neighbours": {"Ni": "10 Zn (8 at 2.43 and 2 at 2.83 Å)", "Cu": "12 Zn (8 at 2.58 and 4 at 2.92 Å) [distorted cuboctahedron]", "Zn1": "8 Zn at 2.58 Å, 2 Ni at 2.83 Å and 4 Cu at 2.92 Å", "Zn2": "2 Ni at 2.43 Å, 7 Zn (1 at 2.56, 2 at 2.58 and 4 at 2.92 Å) and 2 Cu at 2.58 Å"}, "lowest_mixture_of_other_formulas": [{"formula": "Ni16Zn53", "space_group": "Cmce", "share_of_atoms": 0.591, "formation_energy_eV_per_atom": -0.201, "structure_is_from": "the Materials Project"}, {"formula": "Cu5Zn8", "space_group": "I-43m", "share_of_atoms": 0.371, "formation_energy_eV_per_atom": -0.126, "structure_is_from": "the Materials Project"}, {"formula": "Ni2Zn11", "space_group": "I-43m", "share_of_atoms": 0.037, "formation_energy_eV_per_atom": -0.168, "structure_is_from": "the Materials Project"}], "energy_above_that_mixture_meV_per_atom": 111}, "structure": {"cell": {"a": 4.128, "c": 5.659}, "sites": [["Ni", "1a", 0, 0, 0], ["Cu", "1d", 0.5, 0.5, 0.5], ["Zn", "1b", 0, 0, 0.5], ["Zn", "4i", 0, 0.5, 0.2261]], "relaxed_in": "r²SCAN", "before_relaxation": {"source": "a calculated one from the Alexandria database", "space_group": "P4/mmm", "cell": {"a": 4.15, "c": 5.885}, "sites": [["Ni", "1a", 0, 0, 0], ["Cu", "1d", 0.5, 0.5, 0.5], ["Zn", "1b", 0, 0, 0.5], ["Zn", "4i", 0, 0.5, 0.2241]]}}, "notes_on_the_results": {"notes": ["No lower state came from starting with parallel or opposed spins."]}, "run_times": {"relaxation_and_ground_state": ["The learned potential PET-OMat, first guess at the structure, which DFT may not use (7 atoms): 10 s on 4 vCPUs (Intel Xeon).", "r²SCAN single point, 13 runs: from 5 s (7 atoms, 360 k-points, light settings) to 23 s (14 atoms, 180 k-points, spin-polarised, light settings) on 4 vCPUs, summing to 2.3 min.", "r²SCAN single point (14 atoms, 216 k-points, spin-polarised, light settings): 10 s on 16 vCPUs (AMD EPYC).", "r²SCAN relaxation (7 atoms, 392 k-points, 8 steps): 17 s on 4 vCPUs (AMD EPYC).", "r²SCAN relaxation (7 atoms, 864 k-points, 7 steps): 11 s on 16 vCPUs (AMD EPYC).", "r²SCAN single point with band energies (7 atoms, 490 k-points, bands at 207 k-points): 16 s on 4 vCPUs (AMD EPYC).", "Together these used 18 vCPU-minutes."]}}